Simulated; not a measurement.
{"formula": "Au8Sn2Ge", "space_group": "C2/m", "property": "electric field gradients and quadrupole couplings", "method": {"name": "r²SCAN", "program": "dft", "known_error": "These runs use's own PAW data, which differ from the ground state's."}, "notes": ["The gradients are for atoms at rest. Vzz is the tensor's principal value of largest size. A coupling is the size of eQVzz/h, for the isotope's tabulated quadrupole moment Q (Stone, IAEA, INDC(NDS)-0833, 2021). A site's number counts its element's sites in the structure's order.", "Spin–orbit coupling is left out, which can move the gradients at and beside Au and Sn. In our tests it moved some heavy elements' by next to nothing, and Bi's in Bi₂Se₃ by over half."], "caution": "Some of these results are doubtful; see the notes after them.", "structure": {"cell": {"a": 20.042, "b": 5.514, "c": 4.151, "beta": 99.67}, "sites": [["Au", "4i", 0.0803, 0, 0.5714], ["Au", "4i", 0.4541, 0, 0.2222], ["Au", "8j", 0.1558, 0.247, 0.149], ["Sn", "4i", 0.2811, 0, 0.2989], ["Ge", "2a", 0, 0, 0]], "relaxed_in": "r²SCAN", "starting_structure": "a calculated one from the Alexandria database"}, "values": {"sites": {"Au1": {"Vzz_1e21_V_per_m2": -5.51, "asymmetry": 0.41, "Vzz_axis": "at 18° to its shortest bond (to Ge)", "isotope": "197Au", "quadrupole_coupling_size_MHz": 72.9, "highest_NQR_line_MHz": 37.5}, "Au2": {"Vzz_1e21_V_per_m2": -6.83, "asymmetry": 0.56, "Vzz_axis": "at 14° to its shortest bond (to Au)", "isotope": "197Au", "quadrupole_coupling_size_MHz": 90.3, "highest_NQR_line_MHz": 47.4}, "Au3": {"Vzz_1e21_V_per_m2": -19.7, "asymmetry": 0.53, "Vzz_axis": "towards a neighbouring Au", "isotope": "197Au", "quadrupole_coupling_size_MHz": 261, "highest_NQR_line_MHz": 136}, "Sn": {"Vzz_1e21_V_per_m2": -3.78, "asymmetry": 0.16}, "Ge": {"Vzz_1e21_V_per_m2": 11.5, "asymmetry": 0.74, "isotope": "73Ge", "quadrupole_coupling_size_MHz": 54.3, "highest_NQR_line_MHz": 8.64}}}, "ground_state": {"method": "r²SCAN", "program": "dft", "energy_above_hull_meV_per_atom": 102, "magnetic_order": "none"}, "notes_on_the_results": {"notes": ["At Au1, a coarser mesh of k-points changes the gradient by 12%.", "At Au2, a coarser mesh of k-points changes the gradient by 6%.", "By Löwdin's projections in the DFT code, Au1's d orbitals hold 9.68 electrons, and dxy + dx²−y² − (dxz + dyz)/2 − dz² is +0.08, with z along the axis of Vzz; Au2's d orbitals hold 9.77 electrons, and dxy + dx²−y² − (dxz + dyz)/2 − dz² is +0.02, with z along the axis of Vzz; Au3's d orbitals hold 9.67 electrons, and dxy + dx²−y² − (dxz + dyz)/2 − dz² is +0.01, with z along the axis of Vzz. These counts move charge from anions to cations, so they compare only between sites with like neighbours, and to about 0.03 electron. A positive imbalance makes Vzz more positive, but uneven p orbitals, which aren't counted, often outweigh it.", "The gradient at Au1, Au2 and Au3 is less sure than the known error says. Those of linear gold(I) were 11 to 38% too small, and those of square-planar gold(III) up to 1.9 mm/s off, most of all where the measured one is near zero.", "At Sn and Ge, a coarser mesh of k-points may change the gradient by up to a quarter, or by 0.04 × 10²¹ V/m² where it is small.", "The remaining notes are on the crystal's structure and ground state.", "The crystal's relaxation moved far from the starting structure."]}, "run_times": {"this_property": ["r²SCAN single point with electric field gradients (11 atoms, 972 k-points): 63 s on 16 vCPUs (Intel Xeon).", "r²SCAN single point with electric field gradients on a coarser k-mesh as a check (11 atoms, 405 k-points): 77 s on 4 vCPUs (Intel Xeon).", "r²SCAN single point (11 atoms, 405 k-points): 40 s on 16 vCPUs (Intel Xeon).", "Together these used 33 vCPU-minutes."]}}